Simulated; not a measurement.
{"series": "Permittivity and gap: perovskite SrTiO₃ with 1 La for Sr and 1 Al for Ti in 4 formula units, in the lowest arrangement found, as a (110) film under biaxial strain", "what_changes": "the strain", "about": "These values are gathered from the members' own records, and the series may have further members that aren't given here. A pair of members is compared in the methods that have both. The methods disagree on it if two put it in opposite orders, each by more than any stated margin, and it's otherwise too close to tell if one is within that margin. Signs are counted likewise. A percentage is null where the mean size is within the margin. Agreement between methods doesn't show that they're right.", "quantities": [{"quantity": "1000 over the static permittivity normal to the film", "methods_and_checks": ["DFT in VASP at 0 K, in small ordered cells, from structures that the learned potential PET-MAD proposed. Each functional has its own relaxations. A ferroelectric cell's permittivity is that of one frozen domain. So a dopant or strain that makes it more polar can lower it here, and yet raise it at room temperature, by bringing the Curie point nearer. No such permittivity has a check against measurements. Of the checks against measurements that bear on such cells, r²SCAN+rVV10 passed 2 and missed 4, as the members' records say. It missed the check of changes with doping and alloying. A doped cell is one arrangement in one shape of cell, either of which can decide the sign of a change. Undoped SrTiO₃ is slightly ferroelectric here in r²SCAN+rVV10 and PBEsol, but not in the LDA, so a change that undoes this can raise its permittivity. The real crystal isn't polar even when cold, because of its ions' quantum motion, which is left out here."], "members": [{"member": "−2%", "note": "As the cell repeats, its added La and Al atoms form endless rows of sites under 4 Å apart. By formal charges, its ions' shifts give a polarisation in µC/cm² of 1.5 in r²SCAN+rVV10, 1.5 in PBEsol and 1.5 in the LDA. Its own record lists a doubt.", "r²SCAN+rVV10": 14.2, "PBEsol": 12.4, "LDA": 16.3}, {"member": "0%", "note": "As the cell repeats, its added La and Al atoms form endless rows of sites under 4 Å apart. By formal charges, its ions' shifts give a polarisation in µC/cm² of 1.1 in r²SCAN+rVV10, 4.1 in PBEsol and 2.3 in the LDA. Its own record lists a doubt.", "r²SCAN+rVV10": 5.4, "PBEsol": 8.5, "LDA": 10.2}, {"member": "+2%", "note": "As the cell repeats, its added La and Al atoms form endless rows of sites under 4 Å apart. By formal charges, its ions' shifts give a polarisation in µC/cm² of 5.7 in r²SCAN+rVV10, 8.1 in PBEsol and 3.5 in the LDA. Its own record lists a doubt.", "r²SCAN+rVV10": 10.2, "PBEsol": 11.2, "LDA": 8.6}], "agreement": {"margin": 0.4, "all methods": {"on_each_member's_sign": {"agree": 3, "disagree": 0}, "on_each_pair's_order": {"agree": 2, "disagree": 1}}, "PBEsol against r²SCAN+rVV10": {"on_each_member's_sign": {"agree": 3, "disagree": 0}, "on_each_pair's_order": {"agree": 3, "disagree": 0}, "mean_difference": 0.767, "mean_absolute_difference_as_percent_of_the_mean_size": 19.8, "mean_absolute_difference_in_changes_between_members_as_percent_of_their_mean_size": 55.7}, "LDA against r²SCAN+rVV10": {"on_each_member's_sign": {"agree": 3, "disagree": 0}, "on_each_pair's_order": {"agree": 2, "disagree": 1}, "mean_difference": 1.77, "mean_absolute_difference_as_percent_of_the_mean_size": 28.5, "mean_absolute_difference_in_changes_between_members_as_percent_of_their_mean_size": 72.7}}}, {"quantity": "1000 over the mean static permittivity", "methods_and_checks": ["DFT in VASP at 0 K, in small ordered cells, from structures that the learned potential PET-MAD proposed. Each functional has its own relaxations. A ferroelectric cell's permittivity is that of one frozen domain. So a dopant or strain that makes it more polar can lower it here, and yet raise it at room temperature, by bringing the Curie point nearer. No such permittivity has a check against measurements. Of the checks against measurements that bear on such cells, r²SCAN+rVV10 passed 2 and missed 4, as the members' records say. It missed the check of changes with doping and alloying. A doped cell is one arrangement in one shape of cell, either of which can decide the sign of a change. Undoped SrTiO₃ is slightly ferroelectric here in r²SCAN+rVV10 and PBEsol, but not in the LDA, so a change that undoes this can raise its permittivity. The real crystal isn't polar even when cold, because of its ions' quantum motion, which is left out here."], "members": [{"member": "−2%", "note": "As the cell repeats, its added La and Al atoms form endless rows of sites under 4 Å apart. By formal charges, its ions' shifts give a polarisation in µC/cm² of 1.5 in r²SCAN+rVV10, 1.5 in PBEsol and 1.5 in the LDA. Its own record lists a doubt.", "r²SCAN+rVV10": 15.8, "PBEsol": 13.0, "LDA": 16.9}, {"member": "0%", "note": "As the cell repeats, its added La and Al atoms form endless rows of sites under 4 Å apart. By formal charges, its ions' shifts give a polarisation in µC/cm² of 1.1 in r²SCAN+rVV10, 4.1 in PBEsol and 2.3 in the LDA. Its own record lists a doubt.", "r²SCAN+rVV10": 7.3, "PBEsol": 9.2, "LDA": 11.6}, {"member": "+2%", "note": "As the cell repeats, its added La and Al atoms form endless rows of sites under 4 Å apart. By formal charges, its ions' shifts give a polarisation in µC/cm² of 5.7 in r²SCAN+rVV10, 8.1 in PBEsol and 3.5 in the LDA. Its own record lists a doubt.", "r²SCAN+rVV10": 7.1, "PBEsol": 8.0, "LDA": 7.1}], "agreement": {"margin": 0.4, "all methods": {"on_each_member's_sign": {"agree": 3, "disagree": 0}, "on_each_pair's_order": {"agree": 2, "disagree": 0, "too_close_to_tell": 1}}, "PBEsol against r²SCAN+rVV10": {"on_each_member's_sign": {"agree": 3, "disagree": 0}, "on_each_pair's_order": {"agree": 2, "disagree": 0, "too_close_to_tell": 1}, "mean_difference": 0.0, "mean_absolute_difference_as_percent_of_the_mean_size": 18.5, "mean_absolute_difference_in_changes_between_members_as_percent_of_their_mean_size": 54.0}, "LDA against r²SCAN+rVV10": {"on_each_member's_sign": {"agree": 3, "disagree": 0}, "on_each_pair's_order": {"agree": 2, "disagree": 0, "too_close_to_tell": 1}, "mean_difference": 1.8, "mean_absolute_difference_as_percent_of_the_mean_size": 17.9, "mean_absolute_difference_in_changes_between_members_as_percent_of_their_mean_size": 49.4}}}, {"quantity": "the permittivity between fields of ±1 MV/cm normal to the film", "methods_and_checks": ["DFT in VASP at 0 K, in small ordered cells, from structures that the learned potential PET-MAD proposed. Each functional has its own relaxations. Of the checks against measurements that bear on such cells, r²SCAN+rVV10 passed none and missed 1, as the members' records say. A doped cell is one arrangement in one shape of cell, either of which can decide the sign of a change."], "members": [{"member": "−2%", "note": "As the cell repeats, its added La and Al atoms form endless rows of sites under 4 Å apart. Its own record lists a doubt.", "r²SCAN+rVV10": 67.5, "PBEsol": 75.3, "LDA": 59.7}, {"member": "0%", "note": "As the cell repeats, its added La and Al atoms form endless rows of sites under 4 Å apart. The field switches it in PBEsol and the LDA. Its own record lists a doubt.", "r²SCAN+rVV10": 115.0, "PBEsol": 144.0, "LDA": 112.0}, {"member": "+2%", "note": "As the cell repeats, its added La and Al atoms form endless rows of sites under 4 Å apart. The field switches it in r²SCAN+rVV10 and PBEsol. Its own record lists a doubt.", "r²SCAN+rVV10": 126.0, "PBEsol": 144.0, "LDA": 112.0}], "agreement": {"margin": 3.4, "all methods": {"on_each_member's_sign": {"agree": 3, "disagree": 0}, "on_each_pair's_order": {"agree": 2, "disagree": 0, "too_close_to_tell": 1}}, "PBEsol against r²SCAN+rVV10": {"on_each_member's_sign": {"agree": 3, "disagree": 0}, "on_each_pair's_order": {"agree": 2, "disagree": 0, "too_close_to_tell": 1}, "mean_difference": 18.3, "mean_absolute_difference_as_percent_of_the_mean_size": 17.8, "mean_absolute_difference_in_changes_between_members_as_percent_of_their_mean_size": 36.2}, "LDA against r²SCAN+rVV10": {"on_each_member's_sign": {"agree": 3, "disagree": 0}, "on_each_pair's_order": {"agree": 2, "disagree": 0, "too_close_to_tell": 1}, "mean_difference": -8.27, "mean_absolute_difference_as_percent_of_the_mean_size": 8.0, "mean_absolute_difference_in_changes_between_members_as_percent_of_their_mean_size": 18.8}}}, {"quantity": "the gap, in eV", "methods_and_checks": ["DFT in VASP at 0 K, in small ordered cells, from structures that the learned potential PET-MAD proposed. Each functional has its own relaxations, but for the hybrids and any G₀W₀, which are on the r²SCAN+rVV10 structures. Of the checks against measurements that bear on such cells, HSE06 passed 1 and missed none, as the members' records say. A doped cell is one arrangement in one shape of cell, either of which can decide the sign of a change."], "members": [{"member": "−2%", "note": "As the cell repeats, its added La and Al atoms form endless rows of sites under 4 Å apart. Its own record lists a doubt.", "r²SCAN+rVV10": 2.29, "PBEsol": 1.92, "LDA": 1.91, "HSE06": 3.42, "dielectric-dependent hybrid": 3.48}, {"member": "0%", "note": "As the cell repeats, its added La and Al atoms form endless rows of sites under 4 Å apart. Its own record lists a doubt.", "r²SCAN+rVV10": 2.37, "PBEsol": 2.04, "LDA": 2.03, "HSE06": 3.51, "dielectric-dependent hybrid": 3.57}, {"member": "+2%", "note": "As the cell repeats, its added La and Al atoms form endless rows of sites under 4 Å apart. Its own record lists a doubt.", "r²SCAN+rVV10": 2.37, "PBEsol": 2.1, "LDA": 1.98, "HSE06": 3.51, "dielectric-dependent hybrid": 3.57}], "agreement": {"margin": 0.02, "all methods": {"on_each_member's_sign": {"agree": 3, "disagree": 0}, "on_each_pair's_order": {"agree": 2, "disagree": 1}}, "PBEsol against r²SCAN+rVV10": {"on_each_member's_sign": {"agree": 3, "disagree": 0}, "on_each_pair's_order": {"agree": 2, "disagree": 0, "too_close_to_tell": 1}, "mean_difference": -0.323, "mean_absolute_difference_as_percent_of_the_mean_size": 13.8, "mean_absolute_difference_in_changes_between_members_as_percent_of_their_mean_size": 125.0}, "LDA against r²SCAN+rVV10": {"on_each_member's_sign": {"agree": 3, "disagree": 0}, "on_each_pair's_order": {"agree": 2, "disagree": 0, "too_close_to_tell": 1}, "mean_difference": -0.37, "mean_absolute_difference_as_percent_of_the_mean_size": 15.8, "mean_absolute_difference_in_changes_between_members_as_percent_of_their_mean_size": 62.5}, "HSE06 against r²SCAN+rVV10": {"on_each_member's_sign": {"agree": 3, "disagree": 0}, "on_each_pair's_order": {"agree": 2, "disagree": 0, "too_close_to_tell": 1}, "mean_difference": 1.14, "mean_absolute_difference_as_percent_of_the_mean_size": 48.5, "mean_absolute_difference_in_changes_between_members_as_percent_of_their_mean_size": 12.5}, "dielectric-dependent hybrid against r²SCAN+rVV10": {"on_each_member's_sign": {"agree": 3, "disagree": 0}, "on_each_pair's_order": {"agree": 2, "disagree": 0, "too_close_to_tell": 1}, "mean_difference": 1.2, "mean_absolute_difference_as_percent_of_the_mean_size": 51.1, "mean_absolute_difference_in_changes_between_members_as_percent_of_their_mean_size": 12.5}}}]}